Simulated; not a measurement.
{"formula": "ZrFe4Pt", "space_group": "F-43m", "property": "magnetic ground state among collinear orders", "method": {"name": "r²SCAN", "program": "dft", "known_error": "On metals of V to Ni other than oxides and halides in our tests, it told rightly whether a magnet has a net moment or is an antiferromagnet in 82 of 96, made strong magnets' net moments 14% too large on average, and gave moments to 13 of 22 that have no magnetic order. Its competing phases and elements may have used any of our builds. Put on one zero, their energies agreed within 0.13 meV per atom in nine of ten, but about one magnetic run in fifty ended in another state."}, "notes": ["The moments are spins alone, and a site's is that within a sphere whose radius is about 0.4 of its atom's shortest bond.", "The values with spin–orbit coupling rest on a further run, with no atom moved and the spins started along c. All the others leave it out.", "Moments that are too large can reverse the polarisation's sign, as they do in iron.", "r²SCAN puts the magnetic metals Cr, Fe and Co too low in energy beside many of their compounds, so one that has been made can seem unstable, most of all where that element is among its competing phases.", "In our tests r²SCAN made most magnetic metals' net moments too large, a few by over half. A weak moment can be several times too large, and even a large one may not be real."], "caution": "Some of these results are doubtful; see the notes after them.", "values": {"magnetic_order": "ferromagnetic", "kind_of_order_is_decided_in_this_method": true, "net_moment_μB_per_formula_unit": 9.79, "magnetisation_T": 1.38, "site_moments_μB": {"Zr": -0.49, "Fe": 2.67, "Pt": 0.35}, "spin_polarisation_at_fermi_level_percent": -63, "with_spin_orbit": {"sizes_of_spin_moments_μB": {"Zr": 0.47, "Fe": 2.69, "Pt": 0.36}, "net_spin_moment_μB_per_formula_unit": 9.94}, "without_it_on_the_same_k_points": {"sizes_of_spin_moments_μB": {"Zr": 0.48, "Fe": 2.69, "Pt": 0.36}, "net_spin_moment_μB_per_formula_unit": 9.93}, "list_of_orders": [{"order": "parallel spins", "energy_meV_per_magnetic_atom": 0}, {"order": "spins opposed in 1/4 of the Fe–Fe pairs at 2.45 Å and half at 4.24 Å", "energy_meV_per_magnetic_atom": 115}, {"order": "spins opposed in 1/3 of the Fe–Fe pairs at 2.45 Å and 2/3 at 4.24 Å", "energy_meV_per_magnetic_atom": 161}, {"order": "spins opposed in 2/3 of the Fe–Fe pairs at 2.45 Å and 1/3 at 4.24 Å", "energy_meV_per_magnetic_atom": 366}]}, "structure": {"cell": {"a": 6.919}, "sites": [["Zr", "4a", 0, 0, 0], ["Fe", "16e", 0.6246, 0.6246, 0.6246], ["Pt", "4c", 0.25, 0.25, 0.25]], "relaxed_in": "r²SCAN", "starting_structure": "a calculated one from the Alexandria database"}, "ground_state": {"method": "r²SCAN", "program": "dft", "energy_above_hull_meV_per_atom": 116}, "notes_on_the_results": {"notes": ["By their coarse meshes of k-points, the list's energies can be several meV off.", "The polarisation is averaged over about 0.1 eV, and is negative since it favours the minority spin.", "The opposed moments on Zr are too small to count in the order's name, and over 0.5 μB they would make it ferrimagnetic.", "This is the lowest state found from nine collinear starts. The list's distances and energies, per Fe, are from rougher runs with fewer k-points, on the structure relaxed from parallel spins. With the two compared states relaxed and with the full k-points, the best other state lies 110 meV per Fe higher. The list leaves out further states, from +201 up."]}}